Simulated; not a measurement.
{"material": "amorphous Si₄₃La₂₄Nb₁₉Bi₁₄ oxide", "nominal_atomic_percent": {"Bi": 4.82, "La": 8.26, "Nb": 6.54, "O": 65.58, "Si": 14.8}, "how_its_cells_were_made": "The learned potential PET-MAD-S 1.6 cooled 6 melts of about 102 atoms (starting temperature 3700 to 4100 K) at 80 to 91 K/ps, with its pressure corrected to DFT's, to 45% of their starting temperature, and then to 300 K in a few ps. VASP, in r²SCAN+rVV10 without spin, then relaxed each glass's atoms and volume at 0 K. Springs kept the hot anions from pairing. So fast a quench leaves more disorder than a real glass has, and the composition may really crystallise or unmix.", "cell": "Number 5 of 6. One cell's values scatter about the glass's.", "atoms_in_the_cell": {"Bi": 5, "La": 9, "Nb": 6, "O": 66, "Si": 15}, "structure": {"method": "A learned potential's quench, last relaxed in r²SCAN+rVV10 by our DFT code.", "cubic_cell_side_angstrom": 11.453, "positions_angstrom": {"Bi": [[1.45, 8.69, 5.3], [0.17, 2.16, 9.61], [9.15, 4.52, 8.55], [2.09, 1.69, 4.77], [10.11, 1.61, 2.85]], "La": [[2.28, 4.25, 7.37], [4.29, 4.93, 3.96], [6.53, 1.43, 4.54], [5.27, 6.61, 8.47], [0.18, 4.77, 3.9], [5.54, 8.71, 2.8], [8.08, 7.1, 5.63], [2.8, 5.19, 0.04], [5.03, 10.73, 10.54]], "Nb": [[1.74, 1.66, 1.24], [8.11, 4.19, 2.98], [0.68, 10.0, 2.2], [7.83, 8.9, 9.25], [9.38, 9.79, 3.8], [9.04, 0.2, 11.0]], "O": [[6.42, 3.98, 3.87], [0.72, 7.42, 7.43], [7.18, 4.18, 1.26], [7.13, 5.24, 6.76], [8.82, 5.6, 3.89], [3.75, 6.8, 2.26], [9.29, 9.56, 5.81], [8.06, 8.53, 3.58], [6.08, 4.01, 8.63], [5.35, 11.07, 2.75], [0.2, 0.93, 0.61], [0.34, 8.09, 9.93], [10.23, 10.03, 2.01], [6.44, 7.38, 1.23], [5.87, 9.28, 5.85], [0.79, 10.66, 9.29], [11.11, 4.15, 9.32], [1.67, 10.4, 6.71], [3.62, 8.93, 4.59], [10.21, 10.16, 10.79], [1.72, 11.43, 2.65], [3.98, 7.62, 6.91], [0.33, 5.03, 6.35], [7.43, 10.75, 10.63], [1.57, 8.4, 2.71], [5.5, 7.06, 4.73], [7.25, 7.84, 7.81], [1.32, 5.83, 1.88], [2.23, 6.2, 9.22], [3.24, 11.33, 8.64], [5.9, 1.93, 1.86], [5.93, 10.21, 8.43], [9.9, 0.63, 6.5], [5.68, 2.9, 10.96], [7.4, 11.28, 6.45], [1.25, 2.63, 2.75], [4.98, 1.59, 8.88], [4.44, 4.13, 1.53], [2.11, 6.38, 4.28], [10.76, 7.14, 5.21], [8.43, 2.47, 3.85], [3.62, 0.85, 0.97], [9.39, 3.2, 6.96], [0.39, 2.17, 7.45], [8.5, 11.35, 3.81], [4.53, 9.0, 0.51], [3.09, 2.02, 6.96], [11.44, 9.91, 4.14], [1.13, 9.73, 0.34], [11.1, 2.45, 4.97], [9.54, 1.52, 9.78], [3.63, 3.85, 9.45], [6.08, 8.37, 10.14], [4.56, 4.78, 6.64], [4.67, 6.43, 10.79], [8.83, 7.8, 10.09], [8.79, 1.05, 1.11], [2.36, 3.75, 4.94], [9.72, 6.27, 7.46], [1.89, 2.98, 11.43], [2.51, 8.83, 8.77], [8.97, 10.24, 8.3], [9.97, 3.69, 2.35], [4.84, 0.15, 6.51], [4.0, 1.75, 3.57], [6.14, 2.63, 6.37]], "Si": [[8.96, 10.81, 6.8], [6.01, 10.52, 6.88], [4.64, 8.17, 5.58], [2.01, 10.31, 8.25], [4.61, 0.96, 2.27], [5.43, 7.68, 0.04], [4.04, 0.98, 7.67], [5.79, 3.37, 1.07], [10.53, 2.15, 6.48], [6.02, 4.09, 6.93], [1.47, 7.56, 8.89], [2.21, 6.89, 2.74], [0.23, 9.63, 10.45], [5.04, 3.11, 9.51], [11.09, 6.44, 6.62]]}}, "density": {"method": "The volume that VASP's r²SCAN+rVV10 gave after the learned potential's quench.", "known_error": "It was 4% from the measured density (root mean square) in 45 oxide glasses and dense films.", "g_per_cm3": 4.79}, "thermal_conductivity": {"method": "Calculated by the harmonic theory of Allen and Feldman, in r²SCAN+rVV10 without spin, by our plane-wave PAW DFT code. That relaxed the cell's atoms again at its volume, to 0.003 eV/Å, and found its force constants by perturbation theory, at 500 eV and Γ. They were interpolated to 4×4×4 wavevectors, with the long-ranged forces of the Born charges. A mode's diffusivity sums its couplings to the others by the heat flux, and we gave that sum's delta function a Gaussian's standard deviation of 1.1 meV, which is four spacings of the lower half of the modes. The modes have Bose–Einstein statistics, and the structure is frozen at every temperature. Anharmonicity, the long free paths of sound waves, any electrons' heat and a film's interfaces are left out.", "known_error": "It usually reads low, and it failed its check on films. For about 55 bulk oxide glasses at room temperature, it gave a median 0.8 of the measured value, and 0.65 to 1.1 for eight in ten. About a quarter of those were measured as diffusivities, which we multiplied by our own heat capacities. For 19 oxide and nitride films the median was 0.8 too, but that range was 0.5 to 1.6, and it predicted the changes between one laboratory's films no better than assuming none. In–Zn and In–Ga–Zn oxides read 0.45 to 0.75, and no oxide of Hf or Zr could be checked. Other temperatures are nearly unchecked, and the cold values can be much lower still, as Si₃N₄'s was at 100 K.", "at_300_k_w_per_m_k": 0.579, "along_x_y_and_z_at_300_k_w_per_m_k": [0.54, 0.579, 0.618], "by_temperature_w_per_m_k": {"100 K": 0.331, "150 K": 0.431, "200 K": 0.498, "250 K": 0.545, "300 K": 0.579, "400 K": 0.624, "500 K": 0.651, "600 K": 0.668}}, "dielectric_response": {"method": "Perturbation theory in r²SCAN+rVV10 by our DFT code, on a shifted 2×2×2 mesh, with the ions' part from the harmonic modes at Γ. One soft mode can dominate that part in a cell.", "known_error": "These weren't themselves checked against measurements. In 356 oxide cells both constants were a median 2% above those of a method in VASP, whose static constant erred by about 25% against measured oxides. That one was 1.6 to 1.8 times too high for five of nine films with much La or Zr, and only 0.4 to 0.6 of the four highest measured constants, those of Nb₂O₅, SrTa₂O₆, LaLuO₃ and a bismuth borate.", "electronic_dielectric_constant": 3.43, "static_dielectric_constant": 15.6, "mean_born_charges_e": {"Bi": 3.87, "La": 4.18, "Nb": 4.84, "O": -2.06, "Si": 3.33}}, "run_times": ["r²SCAN+rVV10 relaxation, perturbation theory with a field and Allen–Feldman sums in our DFT code (101 atoms): 650 s on 16 vCPUs (AMD EPYC)."]}